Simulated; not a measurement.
{"formula": "CaMoSbO6", "space_group": "C2/c", "property": "lattice thermal conductivity", "of": {"temperature_K": 600}, "method": {"name": "the phonons' Boltzmann equation with three-phonon, four-phonon and isotope scattering but none by spins, and wave-like tunnelling between branches, on forces from r²SCAN+U", "program": "The DFT code, phono3py 4.13 and FourPhonon 1.3, with our own scripts for the force constants", "known_error": "In our test of r²SCAN near 300 K on 7 crystals with such strongly damped phonons, it was typically a factor of 1.4 from the measured value, and mostly too low. None of those was a metal or a magnet, or held hydrogen."}, "notes": ["The crystal is taken as perfectly ordered, and any mixing of its elements on one kind of site, as in a solid solution, would usually lower the conductivity, and greatly if their masses differ widely.", "The conductivity is a mean over directions, for the perfect lattice as it is at 0 K, whether or not that survives to this temperature.", "The force constants were fitted to the forces in 40 randomly displaced supercells, with Born charges found by perturbation theory with PBEsol+U, on the crystal as relaxed in that, with a U of 4.38 eV on Mo.", "The forces are those of the antiferromagnetic state that was calculated, at 0 K. Heat that the spins carry is left out, and so is their scattering of phonons. That scattering would lower the lattice's part, above all where the spins are disordered. In our test at 300 K, MnF₂, MnO and MnTe, and NiO and Fe₂O₃ with a U, came out at 0.7 to 1.4 times their measured conductivities, but Cr₂O₃ at 3.4 times.", "The strongest bonds set the cubic forces' share, which says little of a loosely held atom.", "The carriers' medians are weighted by the heat that each mode carries, and that of the free path needn't be the product of the other two. These medians follow whichever modes still carry the heat, so more scattering can raise them.", "Branches are counted from the lowest at each wavevector.", "The phonons' mesh has 350 wavevectors, and a listed mode's share of the heat is that of all its equivalent wavevectors together. The modes nearest Γ also stand for the longer waves that the mesh misses, so their shares, and those of the lowest frequencies, depend on the mesh.", "Tunnelling between branches is in the conductivity, and is left out of the shares of the heat and of the medians.", "An element's sites are numbered in the order in which the structure lists them.", "The heat capacity and the diffusivity too are the vibrations' alone.", "Wavevectors q are in the reciprocal axes of the conventional cell.", "The values leave out spin–orbit coupling.", "The remaining notes are on the crystal's structure and ground state.", "The gap in r²SCAN+U may be too narrow, but a U on Mo or W can also open a gap in a crystal that is really a metal.", "r²SCAN+U can choose the wrong magnetic order, or give one to a crystal that really has none.", "A U can give moments to a compound with one d electron that really has none, as it does the metal SrVO₃, and VO₂, whose ions really pair.", "With a U, an order of the d orbitals can distort a crystal far more than it really does."], "caution": "Some of these results are doubtful; see the notes after them.", "structure": {"cell": {"a": 5.164, "b": 9.353, "c": 9.93, "beta": 91.25}, "sites": [["Ca", "4a", 0, 0, 0], ["Mo", "4e", 0, 0.3372, 0.25], ["Sb", "4e", 0, 0.6599, 0.25], ["O", "8f", 0.1274, 0.4955, 0.1408], ["O", "8f", 0.1843, 0.1799, 0.141], ["O", "8f", 0.1903, 0.1902, 0.6434]], "relaxed_in": "r²SCAN+U (U = 2.7 eV on Mo)", "starting_structure": "a calculated one from the Alexandria database"}, "values": {"conductivity_W_per_m_K": 1.9, "conductivity_by_axis_W_per_m_K": {"a": 2.3, "b": 2.2, "c": 1.3}, "isotopically_pure_conductivity_W_per_m_K": 1.9, "conductivity_in_100_nm_grains_W_per_m_K": 1.8, "conductivity_by_axis_within_one_100_nm_grain_W_per_m_K": {"a": 2.1, "b": 2.0, "c": 1.1}, "frequency_below_which_heat_is_carried_in_100_nm_grains_cm-1": {"50%": 71, "90%": 281}, "percent_of_heat_by_the_lowest_three_branches_in_100_nm_grains": 49, "lattice_thermal_diffusivity_mm2_per_s": 0.68, "isochoric_heat_capacity_MJ_per_m3_K": 2.87, "heat_carriers": {"median_free_path_nm": 7.7, "median_speed_km_per_s": 2.8, "median_lifetime_ps": 2.5, "percent_of_heat_capacity_that_carries_half_the_heat": 0.88}, "frequency_below_which_heat_is_carried_cm-1": {"50%": 65, "90%": 264}, "percent_of_heat_by_frequency_cm-1": {"0 to 50": 35, "50 to 100": 36, "100 to 150": 11, "150 to 200": 5, "200 to 250": 2, "250 to 300": 3, "300 to 350": 2, "350 to 400": 1, "over 400": 4}, "percent_of_heat_by_branch": {"1": 17, "2": 21, "3": 16, "4": 8, "5": 8, "6": 3, "7 to 54": 27}, "modes_that_carry_the_most_heat": [{"branch": 3, "at": "q = (0, 0, 1/5)", "equivalent_wavevectors": 2, "frequency_cm-1": 30, "speed_km_per_s": 4.3, "lifetime_ps": 20, "percent_of_heat": 4.2}, {"branch": 2, "at": "q = (0, 1/5, 1/5)", "equivalent_wavevectors": 4, "frequency_cm-1": 31, "speed_km_per_s": 3.7, "lifetime_ps": 12, "percent_of_heat": 3.5}, {"branch": 3, "at": "q = (0, 1/5, 0)", "equivalent_wavevectors": 2, "frequency_cm-1": 46, "speed_km_per_s": 6.3, "lifetime_ps": 6.5, "percent_of_heat": 3.2}, {"branch": 4, "at": "q = (1/7, 1/5, 0)", "equivalent_wavevectors": 4, "frequency_cm-1": 80, "speed_km_per_s": 6.0, "lifetime_ps": 3.1, "percent_of_heat": 2.8}, {"branch": 3, "at": "q = (0, 1/5, 1/5)", "equivalent_wavevectors": 4, "frequency_cm-1": 54, "speed_km_per_s": 5.7, "lifetime_ps": 3.4, "percent_of_heat": 2.3}, {"branch": 1, "at": "q = (0, 1/5, 1/5)", "equivalent_wavevectors": 4, "frequency_cm-1": 29, "speed_km_per_s": 2.9, "lifetime_ps": 13, "percent_of_heat": 2.3}, {"branch": 2, "at": "q = (1/7, 0, 0)", "equivalent_wavevectors": 2, "frequency_cm-1": 35, "speed_km_per_s": 3.7, "lifetime_ps": 9.5, "percent_of_heat": 2.2}, {"branch": 1, "at": "q = (0, 1/5, 0)", "equivalent_wavevectors": 2, "frequency_cm-1": 20, "speed_km_per_s": 2.7, "lifetime_ps": 24, "percent_of_heat": 2.2}], "heat_capacity_weighted_anharmonic_linewidth_percent_of_frequency": 6.6, "cubic_forces_at_classical_thermal_displacements_percent_of_harmonic": 21, "four_phonon_percent_of_heat_carrying_phonons_scattering": 7, "tunnelling_percent_of_conductivity": 31}, "ground_state": {"method": "r²SCAN+U", "program": "dft", "energy_above_hull_meV_per_atom": 101, "magnetic_order": "antiferromagnetic"}, "notes_on_the_results": {"notes": ["The conductivity would be 6% higher without four-phonon scattering, and unchanged in the relaxation-time approximation.", "Our own correction for the longest sound waves, which phono3py's mesh samples poorly, gives 10% of the conductivity.", "The grains' walls are taken to scatter every phonon. The conductivity in grains includes 0.60 W/(m K) of tunnelling, which was calculated again with the walls' scattering added to the modes' widths. The values by axis within one grain include tunnelling.", "Tunnelling isn't calculated again for the mean values without four-phonon scattering and with one isotope of each element, but is held at 0.60 W/(m K).", "By the fitted force constants, the lowest optical mode at Γ is 70 cm⁻¹, moving the atoms mostly along b, with 42% of its kinetic energy on Sb, 29% on Mo and 28% on O (10% on O3); and the lowest mode of the waves that double the cell, at q = (0, 0, 1/2), is 45 cm⁻¹, moving the atoms mostly along b, with 36% of its kinetic energy on Sb, 28% on Mo and 27% on O. A mode can be low because its atoms are heavy, so these shares needn't show which atom is held most loosely.", "At 600 K its phonons are strongly damped. Heat then also shifts their frequencies, which is left out, and can change the value by a third or more.", "A separate calculation of its harmonic spectrum, by frozen waves, found no imaginary mode at its own wavevectors.", "The remaining notes are on the crystal's structure and ground state.", "The crystal's relaxation began in space group P-31c with 18 atoms in the primitive cell, and didn't keep that symmetry."]}, "run_times": {"this_property": ["Drawing of randomly displaced supercells: 3 s on 4 vCPUs (AMD EPYC).", "r²SCAN+U single point, 44 runs (spin-polarised): from 80 s (108 atoms, 2×2×2 k-mesh) to 7.5 min (180 atoms, 9 k-points) on 16 vCPUs (AMD EPYC), summing to 1.9 h.", "PBEsol+U single point, 2 runs (36 atoms, 24 k-points, spin-polarised): 25 to 31 s each on 4 vCPUs (AMD EPYC).", "PBEsol+U single point (36 atoms, 84 k-points, spin-polarised): 23 s on 16 vCPUs (AMD EPYC).", "PBEsol+U search for the lowest filling of the orbitals (36 atoms, 6 k-points, spin-polarised, light settings): 2.5 min on 4 vCPUs (AMD EPYC).", "PBEsol+U relaxation (36 atoms, 24 k-points, spin-polarised, 8 steps): 28 s on 16 vCPUs (AMD EPYC).", "PBEsol+U single point with band energies, 3 runs (36 atoms, 84 k-points, spin-polarised): from 27 s (bands at 10 k-points) to 81 s (bands at 75 k-points) on 16 vCPUs (AMD EPYC), summing to 2.6 min.", "PBEsol+U DFPT permittivity and Born charges with their ground state (36 atoms, 54 k-points, further k-points of its own for the field's response, spin-polarised): 1.9 min on 16 vCPUs (AMD EPYC).", "phono3py and FourPhonon, phonon Boltzmann transport with three-phonon scattering and randomly sampled four-phonon processes, after a fit of force constants to given forces (18 atoms, 350 three-phonon q-points): 4.2 min on 16 vCPUs (Intel Xeon).", "Together these used 34 vCPU-hours."]}}